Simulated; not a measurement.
{"formula": "K2CrBr4", "space_group": "P4/mmm", "property": "effective masses", "method": {"name": "r²SCAN+U+rVV10 without spin–orbit coupling or phonons, as the bare bands' conductivity masses, averaged over each edge's carriers at 300 K", "program": "The DFT code and BoltzTraP2 26.3.1"}, "notes": ["A carrier's mass is the harmonic mean over directions.", "The distance to the next band is the least at one k-point, among the states within 0.1 eV of the edge.", "Spin–orbit coupling splits a degenerate valence top, and can make the holes' density-of-states mass lighter.", "The moments are held in their order, which a real crystal may have lost at 300 K. Another order, even of nearly the same energy, can halve or double a heavy mass.", "Values are capped at 50 mₑ. A heavier mass is only rough, and the interpolation's noise can make it far too light.", "These masses can depend strongly on the U, and with the same U two codes differed by a quarter in one of our tests. Real carriers in such a crystal may hop as small polarons, which are left out.", "The remaining notes are on the crystal's structure and ground state.", "In our tests on five chlorides and bromides, the gap in r²SCAN with a U was up to 1.5 eV too narrow.", "r²SCAN+U+rVV10 can choose the wrong magnetic order, or give one to a crystal that really has none."], "caution": "Some of these results are doubtful; see the notes after them.", "values": {"electron_mass_mₑ": 7.6, "electron_masses_by_direction_mₑ": {"in the ab plane": 5.4, "along c": 37}, "electron_density_of_states_mass_mₑ": 5.9, "effective_density_of_conduction_states_at_300_K_per_cm3": 3.6e+20, "distance_to_the_next_conduction_band_of_its_spin_eV": 0.95, "hole_mass_mₑ": 20, "hole_masses_by_direction_mₑ": {"in the ab plane": "over 50", "along c": 7.9}, "hole_density_of_states_mass_mₑ": 16, "effective_density_of_valence_states_at_300_K_per_cm3": 1.6e+21, "distance_to_the_next_valence_band_of_its_spin_eV": 0.0}, "structure": {"cell": {"a": 7.514, "c": 4.151}, "sites": [["K", "2e", 0, 0.5, 0.5], ["Cr", "1a", 0, 0, 0], ["Br", "4j", 0.2361, 0.2361, 0]], "relaxed_in": "r²SCAN+U+rVV10 (U = 1 eV on Cr)", "starting_structure": "a calculated one, made by putting other elements into a structure from the Materials Project or the Crystallography Open Database and relaxing it with the learned potential PET-OMat"}, "ground_state": {"method": "r²SCAN+U+rVV10", "program": "dft", "energy_above_hull_meV_per_atom": 29, "magnetic_order": "antiferromagnetic"}, "notes_on_the_results": {"notes": ["Holes: 76 mₑ in the ab plane and 7.87 along c, with a harmonic mean of 19.6. Their density-of-states mass, with all bands and valleys, is 16.2 mₑ. Two bands of one spin meet at the edge, to within 5 meV.", "The magnetic cell is twice as large as the crystal's primitive cell. That folds the bands, so the next band can be the same one, brought from another wavevector."], "on_the_method": {"known_error": "We have no test on magnets or on bands as narrow as its electrons' and holes', whose masses depend strongly on the functional and the U, and whose real carriers often hop as small polarons."}}, "run_times": {"this_property": ["r²SCAN+U+rVV10 single point with band energies, 4 runs (14 atoms, 96 k-points, spin-polarised): from 14 s (bands at 18 k-points) to 79 s (bands at 320 k-points) on 16 vCPUs (Intel Xeon), summing to 3.1 min.", "BoltzTraP2, band interpolation and Boltzmann transport (14 atoms, 12 bands, 74 irreducible k-points): 5 s on 4 vCPUs (AMD EPYC).", "Together these used 50 vCPU-minutes."]}}